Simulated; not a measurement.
{"formula": "MgZnMoO4", "space_group": "Imma", "property": "electric field gradients and quadrupole couplings", "method": {"name": "r²SCAN+U (U = 2.7 eV on Mo)", "program": "dft", "known_error": "In our tests on 74 crystals, none a known magnet or with a U, 83 quadrupole couplings lay typically 10% from the measured ones, but small ones can be far off, and in four salts with nearly degenerate d orbitals Fe's Mössbauer splittings were mostly 1.6 to 3 times too large."}, "notes": ["The gradients are for atoms at rest. Vzz is the tensor's principal value of largest size. A coupling is the size of eQVzz/h, for the isotope's tabulated quadrupole moment Q (Stone, IAEA, INDC(NDS)-0833, 2021). A site's number counts its element's sites in the structure's order.", "The gradients are those of the magnetic state, whose order, uneven filling of the orbitals or slight distortion can give a site a gradient or an asymmetry that the structure's symmetry forbids. Where it makes a site's atoms differ, the largest is given. An NQR line leaves out the hyperfine field of that order, which would split it.", "The remaining notes are on the crystal's structure and ground state.", "The gap in r²SCAN+U may be too narrow, but a U on Mo or W can also open a gap in a crystal that is really a metal.", "r²SCAN+U can choose the wrong magnetic order, or give one to a crystal that really has none."], "caution": "Some of these results are doubtful; see the notes after them.", "structure": {"cell": {"a": 6.059, "b": 5.993, "c": 8.604}, "sites": [["Mg", "4c", 0.25, 0.25, 0.25], ["Zn", "4e", 0, 0.25, 0.6335], ["Mo", "4a", 0, 0, 0], ["O", "8h", 0, 0.0143, 0.2307], ["O", "8i", 0.2393, 0.25, 0.0073]], "relaxed_in": "r²SCAN+U (U = 2.7 eV on Mo)", "starting_structure": "a calculated one from the Alexandria database"}, "values": {"sites": {"Mg": {"Vzz_1e21_V_per_m2": -0.42, "asymmetry": 0.53, "isotope": "25Mg", "quadrupole_coupling_size_MHz": 2.03, "highest_NQR_line_MHz": 0.581}, "Zn": {"Vzz_1e21_V_per_m2": 1.7, "asymmetry": 0.64, "Vzz_axis": "along a", "isotope": "67Zn", "quadrupole_coupling_size_MHz": 5.0, "highest_NQR_line_MHz": 1.4}, "Mo": {"Vzz_1e21_V_per_m2": 14.3, "asymmetry": 0.53, "isotope": "95Mo", "quadrupole_coupling_size_MHz": 7.6, "highest_NQR_line_MHz": 2.17}, "O1": {"Vzz_1e21_V_per_m2": 3.06, "asymmetry": 0.91, "isotope": "17O", "quadrupole_coupling_size_MHz": 1.89, "highest_NQR_line_MHz": 0.508}, "O2": {"Vzz_1e21_V_per_m2": -3.59, "asymmetry": 0.74, "isotope": "17O", "quadrupole_coupling_size_MHz": 2.22, "highest_NQR_line_MHz": 0.615}}}, "ground_state": {"method": "r²SCAN+U", "program": "dft", "energy_above_hull_meV_per_atom": 17, "magnetic_order": "antiferromagnetic"}, "notes_on_the_results": {"notes": ["Where the asymmetry is near 1, Vzz's sign and axis say little.", "The remaining notes are on the crystal's structure and ground state.", "The electrons with a U may settle in several states, and this is the lowest that a search found in this cell.", "A U works against bonds between atoms of Mo or W, and favours moments in their place: in our tests with r²SCAN, it removed the pairs of MoO₂'s measured structure, and took the real La₂Mo₂O₇ from 9 to 67 meV per atom above the hull. Here such atoms have moments and lie near enough to bond, so those moments, the structure and any gap may be false, and the crystal may seem more stable than it is."]}, "run_times": {"this_property": ["r²SCAN+U single point with electric field gradients (14 atoms, 288 k-points, spin-polarised): 20 s on 16 vCPUs (AMD EPYC)."]}}